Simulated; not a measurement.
{"formula": "TiPd", "space_group": "Pmma", "property": "a calculation that gave no result", "of": {"calculation": "the phonons' Boltzmann equation", "settings": {"functional": "r2SCAN", "temperature": 300, "grain": 100}}, "method": {"name": "the phonons' Boltzmann equation, for the crystal as relaxed in r²SCAN", "program": "dft"}, "notes": ["The remaining notes are on the crystal's structure and ground state.", "A real form can lie above another if it is made at high pressure or temperature. DFT can also misrank two forms, as r²SCAN puts rutile above anatase, and hcp Co above bcc.", "r²SCAN can give a metal moments that are too large, or that the real one lacks, and can choose the wrong order."], "caution": "The crystal's structure or ground state is in some doubt; see the notes after the results.", "structure": {"cell": {"a": 4.504, "b": 2.84, "c": 4.857}, "sites": [["Ti", "2e", 0.25, 0, 0.1931], ["Pd", "2f", 0.25, 0.5, 0.6823]], "relaxed_in": "r²SCAN", "starting_structure": "a calculated one from the Materials Project"}, "ground_state": {"method": "r²SCAN", "program": "dft", "energy_above_hull_meV_per_atom": 6, "magnetic_order": "antiferromagnetic", "kind_of_order_is_decided_in_this_method": false}, "notes_on_the_results": {"notes": ["The conductivity isn't settled, since in 6 of the 45 pairs of displaced supercells the electrons settled with other magnetic moments than the crystal's at rest. The supercells have other k-points and another smearing than the ground state, which can change a metal's moments too.", "The remaining notes are on the crystal's structure and ground state.", "The crystal lies 6 meV per atom above another structure of this formula, one built by analogy in space group P31m.", "The magnetic order is undecided, since the lowest states are too close to rank with confidence."]}, "run_times": {"this_calculation": ["Drawing of randomly displaced supercells: 2 s on 4 vCPUs (Intel Xeon).", "r²SCAN single point, 94 runs (spin-polarised): from 90 s (24 atoms, 54 k-points) to 14 min (40 atoms, 54 k-points) on 16 vCPUs, summing to 6.6 h.", "Together these used 106 vCPU-hours."]}}